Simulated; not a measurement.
{"material": "amorphous SiO₂/largely crystalline HfO₂ with an oxide layer of 50% Pb and 50% Ti", "family": "dipole layers between amorphous silica and largely crystalline hafnia", "design": {"dopant": "Ti", "codopant": "Pb", "share": 50}, "added_cations_1e14_per_cm2": {"Pb": 3.63, "Ti": 3.63}, "method": "Learned potentials made this structure. NEP89 quenched the two films, and PET-MAD relaxed them, and then, with every mass set to 25 u, melted the middle of the stack at 5000 K, held it at 3200 K for 4.5 ps, cooled it to 1400 K in 9 ps and then to 100 K, and relaxed it. r²SCAN at 500 eV (PAW, Γ point, dipole correction) then relaxed it for up to 12 steps, towards 0.12 eV/Å. Atoms tagged 0 stayed where the potentials put them, and those tagged 2 moved as one body. The undoped stacks' and crystalline oxides' values were calculated beforehand in the DFT code, with the same PAW files. A threshold shift is the vacuum step of a blank, which is the same stack with a layer of HfO₂, less this stack's.", "check_against_measurements": "This method missed its check: for six elements, differences between mean shifts were 0.32 V off, where 0.25 was allowed and predicting no change gives 0.44. That supports a large change's direction, and not its size. The other quantities are unchecked. No measured shift was compared for Pb. Measured with Ti alone, in other stacks: about +0.25 V for 1 nm of its oxide (Maeng et al., Applied Physics Letters 96, 082905, 2010).", "limits": "There is no silicon channel, gate metal or fixed charge, and the layer was put at the interface by hand. The potentials have no explicit long-range electrostatics. PET-MAD's energies favour large dipoles more than r²SCAN's do, so it probably exaggerates differences between layers. The slab's free faces can set its gap. The melt's height is fixed by an assumed volume for each oxide, which the added thickness mostly repeats.", "note": "This is one small glass. Its step scatters from glass to glass by 0.6 to 1.2 V, depending on the layer, so only the mean of many is a prediction. A state's shares are as the DFT code divides it among the atoms, and another division would give other shares.", "zero_of_the_shifts": "The blank only adds HfO₂ to HfO₂, which should shift nothing, yet its vacuum step lies 0.26 ± 0.05 V from that of the stack with no layer, for an unknown cause. So the zero of these shifts is unsure by about that much, and those from the blank were mostly more negative than the measured ones.", "threshold_shift_of_all_cells_V": {"mean": -0.456, "standard_error": 0.061, "cells": 127, "mean_from_the_stack_with_no_layer": -0.196}, "r2SCAN": {"vacuum_step_hafnia_less_silica_eV": -0.5, "slab_gap_eV": 3.566, "highest_filled_state_shares": {"Si": 0.0, "O": 0.95, "Hf": 0.04, "Ti": 0.01, "Pb": 0.0}, "lowest_empty_state_shares": {"Si": 0.02, "O": 0.22, "Hf": 0.02, "Ti": 0.72, "Pb": 0.02}, "threshold_shift_V": -0.748, "largest_force_left_eV_per_angstrom": 0.101, "dopants": {"Pb": {"effective_coordination_number": 3.22, "oxygen_bond_angstrom": 2.317, "share_of_its_oxygens_on_Si": 0.17, "share_of_its_oxygens_on_Hf": 0.67}, "Ti": {"effective_coordination_number": 4.08, "oxygen_bond_angstrom": 1.847, "share_of_its_oxygens_on_Si": 0.19, "share_of_its_oxygens_on_Hf": 0.69}}, "Si_O_Si_bridges": 43, "oxygens_on_one_Si": 10, "O_O_bonds": 0}, "structure_from_the_learned_potentials": {"cell_angstrom": [10.5, 10.5, 29.0], "elements": "Si O O O O O O Si O Si O O Si O Si Si O O O O O O O Si O Si Si Si O Si O O Si O Si O O O Si Si O O O O O O Si Si O O O O O O Si Si O O O O O Si Si O O O O Si O Si O Si Hf O O Hf O O Hf Hf Hf O O Hf O O Hf O O O O O O Hf Hf O O Hf O O O O O O O O Hf O O Hf O O Hf Hf O O Hf O O O O O O Hf O Hf O O O Hf O O O Hf Hf Hf Hf O O O O O Hf Hf O O Ti Pb O Pb O O Pb O Ti O Ti O O O O O Ti Pb", "tags": "11101010101011101001100101010110001111101001011000011100110100110100000121111222111222112121221211121112111222122122121122212111121221212121222211111111111111111111", "positions_angstrom": [[8.09, 3.246, 11.397], [2.327, 10.434, 11.089], [2.975, 3.54, 13.952], [4.388, 4.452, 6.009], [2.606, 7.772, 11.596], [7.135, 4.186, 5.942], [2.129, 2.449, 11.806], [8.097, 5.47, 6.318], [8.554, 4.392, 12.411], [2.338, 1.19, 5.754], [6.363, 1.297, 9.743], [5.652, 2.505, 7.387], [5.686, 7.351, 9.59], [7.068, 6.489, 9.806], [9.819, 5.354, 12.683], [0.326, 8.301, 8.379], [8.238, 8.392, 11.676], [5.387, 7.601, 7.987], [7.51, 8.94, 6.92], [6.833, 0.08, 12.012], [4.152, 6.522, 13.215], [2.685, 3.723, 7.722], [7.8, 0.941, 7.511], [2.159, 3.872, 12.591], [9.202, 10.196, 5.365], [6.044, 1.319, 11.341], [0.176, 9.542, 5.696], [3.564, 6.459, 11.715], [9.549, 5.746, 5.617], [3.056, 1.38, 11.041], [7.837, 3.887, 9.928], [5.148, 8.707, 5.725], [6.307, 1.23, 8.158], [0.181, 9.492, 7.31], [1.768, 8.936, 10.901], [9.262, 4.186, 16.346], [9.577, 8.119, 9.403], [4.528, 6.557, 10.4], [7.365, 5.112, 9.023], [5.132, 10.328, 5.981], [3.527, 8.448, 15.244], [1.743, 5.409, 5.781], [5.978, 4.854, 8.223], [2.823, 5.013, 11.633], [0.517, 6.892, 7.588], [3.403, 1.832, 9.518], [5.469, 5.407, 16.83], [0.481, 6.482, 6.014], [0.49, 7.967, 5.229], [2.345, 2.781, 5.296], [3.814, 0.568, 5.436], [5.966, 8.753, 10.367], [1.62, 8.648, 9.302], [0.663, 4.453, 12.94], [2.765, 4.144, 6.151], [6.256, 7.944, 6.656], [6.638, 2.697, 11.93], [9.385, 6.147, 13.995], [8.501, 5.274, 7.893], [9.127, 2.042, 11.374], [6.557, 0.323, 5.319], [7.849, 10.387, 6.249], [6.748, 8.969, 11.794], [0.276, 8.922, 11.559], [1.267, 0.123, 5.124], [0.892, 2.531, 9.268], [5.297, 0.058, 7.607], [2.272, 2.344, 8.467], [1.971, 1.234, 7.337], [5.749, 4.013, 6.833], [7.004, 6.656, 6.038], [9.602, 7.908, 11.032], [10.082, 2.422, 23.441], [4.748, 7.704, 20.027], [4.861, 0.999, 19.603], [0.708, 9.546, 19.713], [9.953, 0.746, 20.006], [3.684, 4.171, 23.867], [2.242, 7.67, 22.346], [4.833, 5.919, 23.434], [0.654, 5.854, 19.723], [10.115, 7.735, 19.974], [1.908, 4.119, 20.222], [10.08, 5.921, 23.449], [6.082, 5.92, 21.849], [6.124, 0.669, 23.815], [8.605, 7.854, 18.681], [10.014, 2.264, 18.026], [8.933, 7.673, 23.876], [4.687, 4.053, 16.456], [8.936, 0.678, 23.875], [1.963, 0.73, 20.173], [8.934, 4.17, 23.871], [4.831, 9.417, 23.439], [3.224, 7.725, 18.66], [0.832, 9.415, 21.864], [8.208, 7.709, 16.61], [9.342, 6.221, 15.942], [6.809, 5.278, 17.798], [0.875, 4.173, 23.814], [7.278, 7.429, 20.103], [7.189, 9.461, 18.337], [10.414, 1.692, 15.077], [3.36, 9.418, 22.052], [9.437, 6.008, 18.214], [4.587, 6.278, 17.914], [3.522, 2.614, 15.624], [8.611, 2.423, 22.052], [0.876, 0.672, 23.814], [7.497, 7.672, 22.342], [5.022, 1.331, 15.61], [3.684, 7.67, 23.866], [10.083, 9.421, 23.451], [5.793, 5.824, 19.758], [8.61, 9.424, 22.065], [3.356, 5.92, 22.05], [5.704, 9.627, 19.723], [0.839, 2.42, 21.858], [4.469, 9.34, 18.056], [7.239, 0.592, 20.274], [0.83, 5.924, 21.862], [3.363, 2.419, 22.057], [6.125, 4.176, 23.814], [8.475, 4.09, 18.498], [3.685, 0.668, 23.87], [4.224, 10.116, 16.236], [1.916, 6.166, 18.206], [0.539, 7.075, 15.995], [7.267, 2.448, 18.505], [7.498, 0.673, 22.347], [2.051, 7.723, 20.275], [8.609, 5.923, 22.061], [6.124, 7.666, 23.81], [8.446, 0.699, 18.599], [7.495, 4.173, 22.342], [0.795, 2.4, 19.843], [4.831, 2.42, 23.446], [9.739, 9.543, 18.14], [6.085, 2.426, 21.864], [1.778, 3.497, 16.549], [0.874, 7.672, 23.824], [6.085, 9.416, 21.857], [2.246, 4.169, 22.341], [2.248, 0.669, 22.343], [8.571, 9.61, 14.533], [2.58, 0.805, 16.085], [0.092, 2.853, 16.346], [8.309, 1.356, 14.259], [5.74, 6.305, 15.51], [2.362, 5.815, 15.98], [1.84, 9.128, 18.06], [4.496, 1.217, 11.747], [0.768, 9.566, 16.016], [9.997, 6.384, 11.424], [5.026, 7.638, 14.431], [7.363, 4.417, 20.208], [7.645, 9.439, 16.002], [9.983, 4.104, 19.81], [5.922, 9.168, 15.475], [5.99, 8.284, 13.006], [8.028, 0.664, 16.551], [4.905, 3.98, 19.718], [5.858, 2.452, 19.873], [9.95, 1.007, 9.66]]}, "structure_after_r2SCAN": {"cell_angstrom": [10.5, 10.5, 29.0], "elements": "Si O O O O O O Si O Si O O Si O Si Si O O O O O O O Si O Si Si Si O Si O O Si O Si O O O Si Si O O O O O O Si Si O O O O O O Si Si O O O O O Si Si O O O O Si O Si O Si Hf O O Hf O O Hf Hf Hf O O Hf O O Hf O O O O O O Hf Hf O O Hf O O O O O O O O Hf O O Hf O O Hf Hf O O Hf O O O O O O Hf O Hf O O O Hf O O O Hf Hf Hf Hf O O O O O Hf Hf O O Ti Pb O Pb O O Pb O Ti O Ti O O O O O Ti Pb", "tags": "11101010101011101001100101010110001111101001011000011100110100110100000121111222111222112121221211121112111222122122121122212111121221212121222211111111111111111111", "positions_angstrom": [[8.148, 3.371, 11.432], [2.312, 10.577, 11.059], [3.136, 3.762, 13.939], [4.388, 4.452, 6.009], [2.659, 7.967, 11.638], [7.135, 4.186, 5.942], [2.28, 2.621, 11.802], [8.097, 5.47, 6.318], [8.627, 4.527, 12.432], [2.338, 1.19, 5.754], [6.39, 1.403, 9.728], [5.652, 2.505, 7.387], [5.741, 7.449, 9.595], [7.088, 6.537, 9.782], [9.917, 5.468, 12.701], [0.326, 8.301, 8.379], [8.292, 8.42, 11.704], [5.387, 7.601, 7.987], [7.51, 8.94, 6.92], [6.995, 0.219, 11.932], [4.217, 6.786, 13.301], [2.685, 3.723, 7.722], [7.8, 0.941, 7.511], [2.27, 4.04, 12.602], [9.202, 10.196, 5.365], [6.12, 1.431, 11.335], [0.176, 9.542, 5.696], [3.634, 6.671, 11.802], [9.549, 5.746, 5.617], [3.123, 1.485, 11.034], [7.869, 3.969, 9.958], [5.148, 8.707, 5.725], [6.307, 1.23, 8.158], [0.181, 9.492, 7.31], [1.792, 9.06, 10.875], [9.557, 4.529, 16.348], [9.578, 8.149, 9.398], [4.592, 6.745, 10.483], [7.36, 5.147, 9.022], [5.132, 10.328, 5.981], [3.724, 8.832, 15.275], [1.743, 5.409, 5.781], [5.978, 4.854, 8.223], [2.898, 5.228, 11.689], [0.517, 6.892, 7.588], [3.444, 1.888, 9.494], [5.77, 5.753, 16.841], [0.481, 6.482, 6.014], [0.49, 7.967, 5.229], [2.345, 2.781, 5.296], [3.814, 0.568, 5.436], [6.104, 8.878, 10.293], [1.627, 8.684, 9.292], [0.745, 4.544, 12.943], [2.765, 4.144, 6.151], [6.256, 7.944, 6.656], [6.687, 2.815, 11.938], [9.528, 6.31, 13.995], [8.501, 5.274, 7.893], [9.204, 2.184, 11.412], [6.557, 0.323, 5.319], [7.849, 10.387, 6.249], [6.849, 9.117, 11.74], [0.29, 9.048, 11.5], [1.267, 0.123, 5.124], [0.914, 2.517, 9.298], [5.297, 0.058, 7.607], [2.272, 2.344, 8.467], [1.971, 1.234, 7.337], [5.749, 4.013, 6.833], [7.004, 6.656, 6.038], [9.652, 7.973, 11.028], [10.453, 2.841, 23.433], [5.123, 8.111, 20.024], [5.216, 1.398, 19.607], [1.081, 9.957, 19.706], [10.309, 1.14, 19.996], [4.055, 4.59, 23.86], [2.612, 8.088, 22.338], [5.203, 6.338, 23.426], [0.998, 6.246, 19.717], [10.483, 8.141, 19.959], [2.266, 4.533, 20.204], [10.451, 6.34, 23.442], [6.453, 6.339, 21.841], [6.495, 1.088, 23.807], [8.977, 8.252, 18.674], [10.325, 2.648, 18.028], [9.303, 8.091, 23.868], [4.988, 4.398, 16.462], [9.306, 1.097, 23.868], [2.323, 1.14, 20.155], [9.304, 4.589, 23.863], [5.202, 9.835, 23.432], [3.593, 8.123, 18.66], [1.202, 9.833, 21.856], [8.524, 8.098, 16.599], [9.585, 6.561, 15.935], [7.15, 5.637, 17.744], [1.246, 4.592, 23.806], [7.659, 7.82, 20.094], [7.559, 9.838, 18.36], [10.666, 1.994, 15.118], [3.73, 9.837, 22.044], [9.779, 6.396, 18.19], [4.929, 6.636, 17.942], [3.808, 2.962, 15.627], [8.982, 2.841, 22.044], [1.246, 1.09, 23.806], [7.868, 8.09, 22.334], [5.285, 1.661, 15.514], [4.055, 8.088, 23.859], [10.454, 9.839, 23.443], [6.164, 6.233, 19.763], [8.981, 9.842, 22.057], [3.727, 6.338, 22.043], [6.072, 10.02, 19.726], [1.209, 2.839, 21.851], [4.84, 9.748, 18.06], [7.6, 1.006, 20.264], [1.201, 6.343, 21.854], [3.734, 2.837, 22.05], [6.496, 4.595, 23.806], [8.822, 4.472, 18.496], [4.055, 1.086, 23.862], [4.499, 10.479, 16.238], [2.238, 6.596, 18.194], [0.786, 7.383, 15.892], [7.609, 2.84, 18.495], [7.869, 1.091, 22.34], [2.432, 8.156, 20.265], [8.98, 6.341, 22.053], [6.495, 8.085, 23.802], [8.792, 1.088, 18.589], [7.866, 4.591, 22.334], [1.162, 2.809, 19.835], [5.202, 2.838, 23.439], [10.113, 9.948, 18.123], [6.456, 2.845, 21.856], [2.063, 3.876, 16.544], [1.245, 8.091, 23.816], [6.456, 9.834, 21.849], [2.617, 4.588, 22.334], [2.618, 1.087, 22.335], [8.765, 9.966, 14.466], [2.871, 1.209, 16.177], [0.386, 3.211, 16.343], [8.556, 1.726, 14.318], [5.984, 6.657, 15.506], [2.64, 6.173, 15.987], [2.21, 9.518, 18.036], [4.57, 1.252, 11.723], [1.08, 9.914, 16.045], [10.103, 6.47, 11.419], [5.167, 7.947, 14.455], [7.744, 4.842, 20.196], [7.891, 9.78, 15.962], [10.344, 4.498, 19.796], [6.152, 9.482, 15.452], [6.024, 8.54, 12.962], [8.287, 1.001, 16.541], [5.285, 4.388, 19.737], [6.221, 2.845, 19.873], [9.938, 1.048, 9.739]]}, "run_times": ["melt and quench of 2 cells with the learned potential PET-MAD, 64 runs (164 atoms): 3,334 to 6,077 s each on 4 vCPUs (AMD EPYC).", "r²SCAN relaxation, 127 runs (164 atoms): 115 to 1,108 s each on 16 vCPUs (AMD EPYC, Intel Xeon).", "HSE06 single point, 4 runs (164 atoms): 477 to 693 s each on 16 vCPUs (AMD EPYC)."]}